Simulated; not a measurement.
{"formula": "NdSb5O12", "space_group": "R-3m", "property": "relaxed structure and formation energy", "method": {"name": "r²SCAN", "program": "our DFT code", "known_error": "On compounds of trivalent lanthanides with 4f in the core in our tests, it missed measured volumes by 1.5% and five formation enthalpies by 0.1 eV per atom on average. Its competing phases and elements may have used any of our builds. Put on one zero, their energies agreed within 0.13 meV per atom in nine of ten, but about one magnetic run in fifty ended in another state."}, "notes": ["A learned potential took the relaxation's first steps, and DFT finished it. No distortion of lower symmetry was looked for, except any that an order of spins or orbitals brings, so the crystal may be unstable against one.", "The values with spin–orbit coupling rest on a further run, with no atom moved. All the others leave it out. In our tests on six compounds, our DFT code and VASP differed by 0.01 eV per atom on average in the coupling's effect on the formation energy.", "The hull is built from a list of measured and predicted phases of these elements, in the same method. Most of those were relaxed by a learned potential and then loosely by DFT, which in a few left the potential's cell as it was.", "A label such as Sb1 counts that element's sites, in the structure's order.", "The formation energy is relative to double hcp Nd, rhombohedral Sb and O₂ molecules.", "Our list of phases has no other structure of this formula, so none was compared.", "Nd is calculated as trivalent, with its 4f electrons held in the core, so their moment and levels are left out. Its PAW file is pslibrary's, regenerated with an added f projector that was set by agreement with VASP.", "Holding 4f in the core leaves false steps in formation energy from one lanthanide to the next. In our tests against measurement, and relative to La₂O₃, the sesquioxides in plain r²SCAN are bound too weakly by 0.4 eV for each Pr, 0.25 for Nd and 0.1 for Sm, and too strongly by up to 0.1 for Tb to Er and 0.2 for Tm. Gd's and Lu's, with 4f in the valence, are 0.15 and 0.2 too weak on that scale. The steps are smaller in alloys. The energy above the hull mostly cancels these steps. A frozen 4f shell overstates the lanthanides' contraction. In our r²SCAN tests against measured cells, insulators' volumes were typically 2% too large with Pr or Nd and 1 to 2% too small with Dy to Tm, against 0.5% too large with Y, La or Lu.", "The gap in r²SCAN is usually too narrow, but the 4f levels that are left out, above all Pr's and Tb's, can really lie inside a wide gap, and make the real one narrower still.", "Its values with spin–orbit coupling are our DFT code's without it, plus the changes that VASP finds in r²SCAN, since our DFT code can't add it with our PAW files that hold 4f electrons in the core."], "structure": {"cell": {"a": 7.292, "c": 16.309}, "sites": [["Nd", "3a", 0, 0, 0], ["Sb", "6c", 0, 0, 0.3502], ["Sb", "9d", 0.5, 0, 0.5], ["O", "18h", 0.1244, 0.8756, 0.1325], ["O", "18h", 0.132, 0.868, 0.7152]], "relaxed_in": "r²SCAN", "before_relaxation": {"source": "a guess, made by putting other elements into another crystal's structure, and relaxing or resizing it with learned potentials", "space_group": "R-3m", "cell": {"a": 7.296, "c": 16.564}, "sites": [["Nd", "3a", 0, 0, 0], ["Sb", "6c", 0, 0, 0.3491], ["Sb", "9d", 0.5, 0, 0.5], ["O", "18h", 0.1252, 0.8748, 0.1313], ["O", "18h", 0.1328, 0.8672, 0.7155]]}}, "values": {"formation_energy_eV_per_atom": -1.859, "energy_above_hull_meV_per_atom": 0, "band_gap_eV": 3.9, "gap_is_direct": false, "least_direct_gap_eV": 4.1, "density_g_per_cm3": 6.27, "volume_Å3_per_atom": 13.91, "magnetic_order_without_4f_moments": "none", "formation_energy_with_spin_orbit_eV_per_atom": -1.847, "band_gap_with_spin_orbit_eV": 3.89, "least_direct_gap_with_spin_orbit_eV": 4.09, "dimensions_of_bonding": 3, "is_polar": false, "nearest_neighbours_Å": {"Sb–O": 1.98, "Nd–O": 2.66}, "neighbours": {"Nd": "12 O (6 at 2.66 and 6 at 2.67 Å) [NdO₁₂ icosahedron]", "Sb1": "3 O at 1.98 Å [SbO₃ trigonal pyramid]", "Sb2": "6 O at 1.98 Å [SbO₆ octahedron, angles 83 to 97°]", "O1": "2 Sb at 1.98 Å (135° apart) and 1 Nd at 2.67 Å", "O2": "2 Sb at 1.98 Å (135° apart) and 1 Nd at 2.66 Å"}, "shortest_distances_of_other_pairs_Å": {"Nd–Sb": 3.44, "Sb–Sb": 3.65}, "lowest_mixture_of_other_formulas": [{"formula": "SbO2", "space_group": "C2/c", "share_of_atoms": 0.667, "formation_energy_eV_per_atom": -1.499, "structure_is_from": "the Materials Project"}, {"formula": "NdSbO4", "space_group": "P2_1/c", "share_of_atoms": 0.333, "formation_energy_eV_per_atom": -2.554, "structure_is_from": "the Materials Project"}], "energy_above_that_mixture_meV_per_atom": -8}, "notes_on_the_results": {"notes": ["Through its 12 O, Nd shares faces with 6 Sb, and corners with 6 Sb. Through its 3 O, Sb1 shares corners with 3 Nd and 3 Sb (Sb–O–Sb 135°). Through its 6 O, Sb2 shares faces with 2 Nd, and corners with 6 Sb (Sb–O–Sb 135°).", "The relaxed crystal is itself among the listed phases, one built by analogy with a form of LaSb₅O₁₂.", "No moments survive from a start with parallel spins.", "The band gap is indirect, from the zone-boundary point k = (0, 0.5, 1) to the zone-boundary point k = (0.5, 0, 0.5). The least direct gap lies at a point near k = (0.35, 0.17, 0.19). Here k is in the reciprocal axes of the conventional cell.", "In VASP's r²SCAN, the gap with spin–orbit coupling is 3.88 eV, against 3.89 eV without it."]}, "run_times": {"relaxation_and_ground_state": ["The learned potential PET-OMat, first guess at the structure, which DFT may not use (18 atoms): 14 s on 4 vCPUs (Intel Xeon).", "Our DFT code, r²SCAN single point, 2 runs (18 atoms): 27 s (50 k-points, spin-polarised) and 28 s (175 k-points) on 4 vCPUs (Intel Xeon).", "Our DFT code, r²SCAN relaxation (18 atoms, 50 k-points, 6 steps): 23 s on 4 vCPUs (Intel Xeon).", "Our DFT code, r²SCAN single point with band energies, 2 runs (18 atoms, 50 k-points): 23 s (bands at 34 k-points) and 25 s (bands at 33 k-points) on 4 vCPUs (Intel Xeon)."]}}